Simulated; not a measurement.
{"formula": "RbNa2YCl6", "space_group": "R3", "property": "electric field gradients and quadrupole couplings", "method": {"name": "r²SCAN+rVV10", "program": "dft", "known_error": "In our tests on 74 crystals, 83 quadrupole couplings of various elements lay typically 10% from the measured ones, and within 25% four times in five, though small ones can be far off."}, "notes": ["The gradients are for atoms at rest. Vzz is the tensor's principal value of largest size. A coupling is the size of eQVzz/h, for the isotope's tabulated quadrupole moment Q (Stone, IAEA, INDC(NDS)-0833, 2021). A site's number counts its element's sites in the structure's order.", "The remaining notes are on the crystal's structure and ground state.", "The gap of a halide in r²SCAN+rVV10 is typically 25 to 35% too narrow, by our tests."], "caution": "Some of these results are doubtful; see the notes after them.", "values": {"sites": {"Rb": {"Vzz_1e21_V_per_m2": 3.05, "asymmetry": 0.0, "isotope": "87Rb", "quadrupole_coupling_size_MHz": 9.85, "highest_NQR_line_MHz": 4.93}, "Na1": {"Vzz_1e21_V_per_m2": 0.121, "asymmetry": 0.0, "isotope": "23Na", "quadrupole_coupling_size_MHz": 0.304, "highest_NQR_line_MHz": 0.152}, "Na2": {"Vzz_1e21_V_per_m2": -0.049, "asymmetry": 0.0, "isotope": "23Na", "quadrupole_coupling_size_MHz": 0.124, "highest_NQR_line_MHz": 0.062}, "Y": {"Vzz_1e21_V_per_m2": -0.52, "asymmetry": 0.0}, "Cl1": {"Vzz_1e21_V_per_m2": 3.78, "asymmetry": 0.74, "Vzz_axis": "towards a neighbouring Y", "isotope": "35Cl", "quadrupole_coupling_size_MHz": 7.47, "highest_NQR_line_MHz": 4.06}, "Cl2": {"Vzz_1e21_V_per_m2": 2.89, "asymmetry": 0.83, "Vzz_axis": "towards a neighbouring Y", "isotope": "35Cl", "quadrupole_coupling_size_MHz": 5.71, "highest_NQR_line_MHz": 3.17}}}, "structure": {"cell": {"a": 7.098, "c": 19.275}, "sites": [["Rb", "3a", 0, 0, 0], ["Na", "3a", 0, 0, 0.2048], ["Na", "3a", 0, 0, 0.7224], ["Y", "3a", 0, 0, 0.5278], ["Cl", "9b", 0.0137, 0.3421, 0.1247], ["Cl", "9b", 0.0974, 0.7451, 0.284]], "relaxed_in": "r²SCAN+rVV10", "starting_structure": "a calculated one from the Alexandria database"}, "ground_state": {"method": "r²SCAN+rVV10", "program": "dft", "energy_above_hull_meV_per_atom": 36, "magnetic_order": "none"}, "notes_on_the_results": {"notes": ["By Löwdin's projections, Cl1's p orbital along the axis of Vzz holds 1.83 electrons, and the two across it 1.90 each on average; Cl2's p orbital along the axis of Vzz holds 1.83 electrons, and the two across it 1.90 each on average. These counts move charge from anions to cations, so they compare only between sites with like neighbours, and to about 0.03 electron. In our tests an imbalance of under 0.2 electron followed the gradient poorly.", "Where the asymmetry is near 1, Vzz's sign and axis say little."]}, "run_times": {"this_property": ["r²SCAN+rVV10 single point with electric field gradients (10 atoms, 162 k-points): 41 s on 4 vCPUs (Intel Xeon).", "r²SCAN+rVV10 single point (10 atoms, 162 k-points): 52 s on 4 vCPUs (Intel Xeon).", "Together these used 6.2 vCPU-minutes."]}}